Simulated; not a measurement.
{"stack_from_the_bottom_up": "Al3Nb(112) | about 7.5 O atoms per nm² | Al3Nb(112)", "subject": "The electrical resistance and the adhesion of a join that holds foreign atoms, such as an etch, a precursor or the air leaves, as at the floor of a via in a chip's wiring.", "series": ["Conductors on both sides of about 7.5 O atoms per nm² (what changes is the conductor)", "O between two crystals of Al3Nb(112) (what changes is its amount)", "About 7.5 foreign atoms per nm² between two crystals of Al3Nb(112) (what changes is their element)"], "method": {"structure": "Plane-wave PAW r²SCAN in our DFT code, at 0 K, with a smooth cutoff centred on 540 eV and no spin–orbit coupling. The slab has 126 atoms and 83 Å², with vacuum beyond it and a dipole correction. Its crystals share one plane lattice, at which each bulk was relaxed along the normal. Each lead's outer planes keep that bulk's spacing, and the upper ones move as one block. The rest was relaxed with 10 k-points in the plane and 0.2 eV of Gaussian smearing, with spin. The candidate forms were ranked without spin, and only the lowest few were tried with it.", "search": "The learned potentials PET-MAD-XS and PET-MAD proposed forms, in 1,395 relaxations and short anneals. Those varied each crystal's translation and twin, the foreign atoms' places, those of a compound's unlike atoms, and the number of each lead's atoms at its face (by whole formula units), which come from or go to its bulk. 2 of 4 independent searches ended within 0.01 J/m² of PET-MAD's lowest. r²SCAN relaxed 12 forms, and the lowest that kept both leads' crystals whole is given, whose start PET-MAD had put 0.05 J/m² over its own. The faces, their orientation and the repeat were chosen, and the foreign atoms were kept at the join and from forming a gas's molecules, so their loss wasn't tried.", "resistance": "Landauer transmission at zero bias between two semi-infinite perfect crystals, from plane-wave PAW DFT in our DFT code, in r²SCAN, PBEsol and LDA, all on one structure. The junction's potential comes from a slab of 246 atoms, with about 15 Å or more of each crystal, k-points that span 57 Å or more, Fermi–Dirac occupations at 300 K and no search for lower electronic states. Each crystal's potential comes from a bulk run of its own. The plane waves fade out smoothly around 540 eV in r²SCAN, 510 eV in PBEsol and 540 eV in LDA. The conductance per area, G, is averaged over the electrons' energies at 300 K, with the atoms at rest, and is summed over 72 inequivalent k-points in r²SCAN, on a fixed mesh of 14×10. With G₁ and G₂ the perfect crystals' ballistic conductances, the specific resistance is 1/G − (1/G₁ + 1/G₂)/2, a formula that takes the arriving electrons' directions to be randomised. G is both spins' sum, as if they mixed freely in the crystals. 1 fΩ m² is 10⁻¹⁵ Ω m².", "adhesion": "The work of separation is the least that was found for a cut at the join, with the foreign atoms free to take any place on either face, so a fast crack may need more. The leads' atoms only relax after each such move, though that can rebuild a face. None comes from or goes to the bulk on parting, so the faces keep any vacancies of the join. The potentials relaxed 815 partings, and r²SCAN their best 6. Those came from two independent searches, whose works differed by 0.03 J/m² (1.7%). They tried other places for the foreign atoms only in cuts that ran among them or within about a plane of the nearest, though then from any depth, and only relaxed the other cuts. Each half keeps the stack's plane lattice, and was shaken and relaxed by r²SCAN, with no other search for reconstructions. The energies are single points with 22 k-points and 0.15 eV of smearing, extrapolated to none, each with a search for lower electronic states, which tries other magnetic orders in r²SCAN only. PBEsol and RPBE use r²SCAN's structures, scaled evenly to their own mean volume of the two leads."}, "checks_and_errors": {"resistance": "This method missed its lab check. On sharp joins of 27 pairs of elemental metals, the main method differed from the resistances measured in cold, mostly sputtered multilayers by a factor of 1.8 on average, with 16 too high, and several off by over threefold. A magnet counted by a quarter of the sum of its two spins' resistances. Without the 4 pairs that mix most in those samples the mean factor was 1.6. Where two pairs' measurements differ by over 75%, it ordered them rightly 83% of the time. Through a layer of h-BN it was many orders of magnitude under the one measurement, whose transferred sheet may not have been in clean contact. We found no usable measurement for a conducting liner, a residue or a compound's join. As a second code, SIESTA with TBtrans repeated 88 of our smaller junctions in PBEsol, on the same structures and by the same formula. Of those, 53 had a liner or residue, and 81 were drawn at random. It gave no result on 2 more. It hadn't finished 2 more. Our DFT code's whole resistance differed from SIESTA's by a median 1.9%, and by at most 17%.", "adhesion": "Works of adhesion missed our lab check, on 12 similar pairs, nearly all with Cu. Clean cells at 0 K differed from the measurements, most of which were made hot, by 99% of their size on average (10 too high).", "our_tests_of_these_stacks": "In 12 stacks, longer leads with refined k-points moved the resistance by under 4%, but by 9% through graphene. In eight, denser k-points moved the work by under 1%. The structure is far less sure. Nearly tied forms have differed twofold in resistance. In ten such joins a repeat of 1.6 to 2 times the area, with nearly the same amount, changed the resistance by a median 11% and by up to 33%. It changed the work by a median 11% and by up to 43%, except that the weakest join's doubled. Those changes include any misses of the searches. In 12 drawn at random, a search of twice the effort from another seed ended over 0.01 J/m² lower twice and higher twice, by up to 0.09 J/m² (about 4% of a typical work). ", "limits": "A join with foreign atoms is in the lowest form that was found with the conductors' faces free to rearrange, and not as a process would leave it. Leads of one conductor are aligned or twinned, so their clean join has no ordinary grain boundary and little or no resistance, whereas two conductors' has its own. The repeat is too small for wide islands. Semilocal functionals can make an oxide or a halide conduct too well."}, "layers_in_r²SCAN": {"lower Al3Nb": {"crystal": "D022", "surface_cells": 3, "principal_strains_in_the_plane_percent": [0.0, 0.0], "strain_along_the_normal_percent": 0.0}, "O": {"atoms": {"O": 6}, "atoms_per_nm2": 7.3, "range_of_their_heights_A": 1.28}, "upper Al3Nb": {"crystal": "D022", "surface_cells": 3, "principal_strains_in_the_plane_percent": [0.0, 0.0], "strain_along_the_normal_percent": 0.0, "least_angle_between_its_closest_rows_and_those_of_the_crystal_below_deg": 0, "orientation": "the lower lead's"}, "the_conductor's_atoms_at_the_join_beyond_two_perfect_faces": 0}, "resistance": {"by_method": {"r²SCAN": {"specific_resistance_fOhm_m2": 11.7, "conductance_per_fOhm_m2": 0.04627, "perfect_crystal's_ballistic_conductance_per_fOhm_m2": 0.1, "percent_of_channels_reflected": 53.9, "specific_resistance_by_spin_fOhm_m2": {"up": 20.6, "down": 25.4}, "change_in_the_resistance_on_every_other_k_point_percent": -4.0}, "PBEsol": {"specific_resistance_fOhm_m2": 11.0, "conductance_per_fOhm_m2": 0.04931, "perfect_crystal's_ballistic_conductance_per_fOhm_m2": 0.108, "percent_of_channels_reflected": 54.3, "specific_resistance_by_spin_fOhm_m2": {"up": 20.1, "down": 24.1}, "program's_estimate_of_the_k_sum's_error_in_the_conductance_percent": 0.8}, "LDA": {"specific_resistance_fOhm_m2": 11.1, "conductance_per_fOhm_m2": 0.04909, "perfect_crystal's_ballistic_conductance_per_fOhm_m2": 0.108, "percent_of_channels_reflected": 54.7, "specific_resistance_by_spin_fOhm_m2": {"up": 22.2, "down": 22.2}, "program's_estimate_of_the_k_sum's_error_in_the_conductance_percent": 0.8}}, "range_across_methods_as_percent_of_their_mean": 5.6, "what_it_adds_to_a_via_of_10_by_10_nm_in_r²SCAN_ohm": 117, "spin": "r²SCAN's resistance is with spin, and with moments of up to 0.5 μB at or near the join. Without spin the same structure has 14.3 fΩ m² (22% more). PBEsol and LDA lost those moments, which may be an artefact of r²SCAN, so the value without spin is the one to compare across methods.", "r²SCAN_without_spin": {"specific_resistance_fOhm_m2": 14.3, "conductance_per_fOhm_m2": 0.04098, "perfect_crystal's_ballistic_conductance_per_fOhm_m2": 0.0985, "percent_of_channels_reflected": 58.4, "program's_estimate_of_the_k_sum's_error_in_the_conductance_percent": 0.9, "doubts": ["Some of these results are doubtful; see the notes after them."], "notes_on_the_results": {"doubts": ["In r²SCAN: a crystal has few channels. "]}}}, "adhesion": {"the weakest cut": {"work_of_separation_J_m2": {"r²SCAN": 1.84, "PBEsol": 2.0, "RPBE": 1.34}, "O_atoms_on_each_half": {"lower": 0, "upper": 6}, "outer_layers_of_each_relaxed_half_ending_at_its_face": {"lower": "9 Al + 3 Nb / 9 Al + 3 Nb", "upper": "9 Al + 3 Nb / 9 Al + 6 O + 3 Nb (over 1.2 Å)"}, "work_functions_of_the_parted_faces_in_r²SCAN_eV": {"lower half": 4.3, "upper half": 4.69}}}, "other_low_forms": [{"r²SCAN_energy_over_the_given_form_J_m2": 0.023, "r²SCAN_specific_resistance_fOhm_m2": 11.6, "spin": "Unlike the given form's, its transmission has no moments.", "doubts": ["Some of these results are doubtful; see the notes after them."], "notes_on_the_results": {"doubts": ["In r²SCAN: a crystal has few channels. "]}}, {"r²SCAN_energy_over_the_given_form_J_m2": 0.034, "r²SCAN_specific_resistance_fOhm_m2": 18.5, "spin": "Unlike the given form's, its transmission has no moments.", "doubts": ["Some of these results are doubtful; see the notes after them."], "notes_on_the_results": {"doubts": ["In r²SCAN: a crystal has few channels. "]}}], "with_copper_for_comparison": {"Cu(111) | about 7.5 O atoms per nm² | Cu(111)": {"specific_resistance_fOhm_m2": {"r²SCAN": 1.27, "PBEsol": 1.19, "LAK": 1.32}, "work_of_separation_J_m2": {"r²SCAN": 1.55, "PBEsol": 1.49, "RPBE": 0.67}}}, "bonds_and_charges_in_r²SCAN": {"O": {"its_atoms": {"O": {"atoms": 6, "mean_hirshfeld_moment_muB": 0.01}}, "their_neighbours": {"O-O": {"shortest_A": 2.38}, "O-Al": {"shortest_A": 1.76, "within_2.24_A": {"for_each_atom": 3.3, "mean_A": 1.85}}, "O-Nb": {"shortest_A": 2.19, "within_2.53_A": {"for_each_atom": 0.7, "mean_A": 2.25}}}, "the_leads'_atoms_that_it_touches_beyond_that_range": {"Nb": {"atoms": 2, "mean_hirshfeld_moment_muB": 0.27}, "Al": {"atoms": 12, "mean_hirshfeld_moment_muB": 0.01}}}, "the leads' deeper relaxed planes": {"lower Al3Nb": {"Nb": {"atoms": 6, "mean_hirshfeld_moment_muB": 0.02}, "Al": {"atoms": 18, "mean_hirshfeld_moment_muB": 0.0}}, "upper Al3Nb": {"Al": {"atoms": 18, "mean_hirshfeld_moment_muB": 0.0}, "Nb": {"atoms": 6, "mean_hirshfeld_moment_muB": 0.0}}}}, "notes": ["From the bottom up, the repeat's layers of atoms around the O are 9 Al + 3 Nb / 9 Al + 3 Nb / 1 O / 9 Al + 5 O + 3 Nb (over 1.0 Å) / 9 Al + 3 Nb, with 2.3, 0.8, 1.6 and 2.5 Å between their mean heights. The plane there that the fewest bonds between the leads' atoms cross has 42% as many as in the lower crystal, counting a bond as fading from 2.79 to 3.12 Å.", "In r²SCAN, PBEsol and LDA: a crystal has few channels. ", "In PBEsol and LDA: some or all of the moments that the run started with faded.", "The largest moment between the leads is 0.5 μB in r²SCAN, 0.1 μB in PBEsol and 0.0 μB in LDA.", "r²SCAN found moments of up to 0.5 μB in the stack and 0.4 μB in the upper half, counting the slab's far faces. The other methods' single points lost them, so those moments may be an artefact of r²SCAN."], "structure": {"about": "The relaxed slab. Its first 24 atoms and its next 24 are perfect crystal, which the lower and the upper lead continue.", "cell_A": [[7.4268, 0.0, 0.0], [-2.9747, 11.1157, 0.0], [0.0, 0.0, 35.0]], "atoms_A": [["Nb", 5.447, 6.084, 8.792], ["Nb", 1.98, 9.789, 8.792], ["Nb", 1.487, 2.379, 8.792], ["Al", 2.723, 7.01, 8.792], ["Al", -0.744, 10.716, 8.792], ["Al", 6.191, 3.305, 8.792], ["Al", 0.744, 5.158, 8.792], ["Al", 4.703, 8.863, 8.792], ["Al", 4.211, 1.453, 8.792], ["Al", 0.0, 7.937, 8.792], ["Al", 6.934, 0.526, 8.792], ["Al", 3.467, 4.231, 8.792], ["Nb", 2.477, 5.289, 6.5], ["Nb", -0.99, 8.995, 6.5], ["Nb", 5.944, 1.584, 6.5], ["Al", -0.246, 6.216, 6.5], ["Al", 3.713, 9.921, 6.5], ["Al", 3.221, 2.51, 6.5], ["Al", 5.201, 4.363, 6.5], ["Al", 1.734, 8.068, 6.5], ["Al", 1.241, 0.658, 6.5], ["Al", 4.457, 7.142, 6.5], ["Al", 0.99, 10.847, 6.5], ["Al", 0.497, 3.437, 6.5], ["Al", 2.124, 9.68, 25.249], ["Al", 1.631, 2.27, 25.249], ["Al", 5.591, 5.975, 25.249], ["Al", 2.867, 6.901, 25.249], ["Al", -0.6, 10.606, 25.249], ["Al", 6.335, 3.196, 25.249], ["Al", 4.847, 8.754, 25.249], ["Al", 4.355, 1.343, 25.249], ["Al", 0.888, 5.048, 25.249], ["Nb", 0.144, 7.827, 25.249], ["Nb", 7.078, 0.417, 25.249], ["Nb", 3.611, 4.122, 25.249], ["Al", -2.333, 10.475, 27.541], ["Al", 4.601, 3.064, 27.541], ["Al", 1.134, 6.769, 27.541], ["Al", -1.59, 7.696, 27.541], ["Al", 5.345, 0.285, 27.541], ["Al", 1.877, 3.991, 27.541], ["Al", 0.39, 9.548, 27.541], ["Al", -0.102, 2.138, 27.541], ["Al", 3.857, 5.843, 27.541], ["Nb", 3.114, 8.622, 27.541], ["Nb", 2.621, 1.212, 27.541], ["Nb", -0.846, 4.917, 27.541], ["Nb", -0.563, 8.478, 15.486], ["Nb", 6.414, 1.168, 15.731], ["Nb", 2.9, 4.714, 15.698], ["Al", 4.205, 9.523, 15.675], ["Al", 3.678, 1.938, 15.738], ["Al", 0.373, 5.555, 15.551], ["Al", 2.136, 7.535, 15.648], ["Al", 1.734, 0.108, 15.733], ["Al", 5.625, 3.785, 15.7], ["Al", 1.503, 10.3, 15.734], ["Al", 1.009, 2.847, 15.754], ["Al", 4.817, 6.586, 15.919], ["Nb", 3.962, 7.692, 13.502], ["Nb", 3.45, 0.281, 13.399], ["Nb", -0.033, 3.962, 13.434], ["Al", 1.221, 8.612, 13.359], ["Al", 0.725, 1.194, 13.421], ["Al", 4.697, 4.915, 13.425], ["Al", -0.742, 6.76, 13.32], ["Al", 3.175, 10.485, 13.385], ["Al", 2.719, 3.035, 13.403], ["Al", -1.524, 9.578, 13.328], ["Al", 5.417, 2.119, 13.401], ["Al", 2.004, 5.801, 13.347], ["Nb", 0.988, 6.881, 11.073], ["Nb", -2.496, 10.604, 11.087], ["Nb", 4.444, 3.186, 11.106], ["Al", -1.741, 7.822, 11.076], ["Al", 5.187, 0.408, 11.089], ["Al", 1.73, 4.102, 11.088], ["Al", 3.713, 5.954, 11.097], ["Al", 0.238, 9.667, 11.077], ["Al", -0.264, 2.252, 11.1], ["Al", 2.963, 8.737, 11.105], ["Al", 2.468, 1.332, 11.092], ["Al", -1.001, 5.033, 11.093], ["Al", 0.494, 7.3, 18.476], ["Al", 7.404, 0.031, 18.193], ["Al", 2.512, 9.19, 18.585], ["Al", 1.276, 4.458, 18.17], ["Al", -2.15, 8.411, 18.574], ["Al", 4.781, 0.929, 18.136], ["Al", 3.101, 6.263, 18.261], ["Al", -0.294, 10.283, 18.326], ["Al", -0.654, 2.704, 18.205], ["Nb", -1.382, 5.391, 18.422], ["Nb", 4.081, 3.612, 18.086], ["Nb", 1.982, 1.74, 18.151], ["Al", 3.6, 8.07, 20.77], ["Al", 3.1, 0.729, 20.586], ["Al", -0.341, 4.363, 20.662], ["Al", 4.345, 5.286, 20.633], ["Al", 0.841, 9.024, 20.732], ["Al", 0.388, 1.608, 20.579], ["Al", -1.112, 7.109, 20.732], ["Al", 2.861, 10.907, 20.647], ["Al", 2.386, 3.431, 20.554], ["Nb", 1.65, 6.185, 20.668], ["Nb", -1.823, 9.946, 20.715], ["Nb", 5.118, 2.523, 20.586], ["Al", -0.845, 8.883, 22.999], ["Al", 6.096, 1.482, 22.941], ["Al", 2.639, 5.155, 22.959], ["Al", -0.087, 6.087, 22.969], ["Al", 3.856, 9.814, 22.965], ["Al", 3.369, 2.4, 22.92], ["Al", 1.882, 7.944, 22.971], ["Al", 1.39, 0.565, 22.936], ["Al", 5.356, 4.243, 22.943], ["Nb", 4.609, 7.014, 22.981], ["Nb", 1.135, 10.741, 22.919], ["Nb", 0.662, 3.32, 22.909], ["O", 4.646, 6.992, 17.744], ["O", 1.402, 10.27, 17.646], ["O", 4.055, 9.413, 17.595], ["O", 2.056, 7.711, 17.575], ["O", -0.56, 8.6, 17.676], ["O", -0.858, 6.432, 16.466]]}, "run_times": ["r²SCAN relaxation of a bulk crystal, in our DFT code (4 atoms): 38 s on 16 vCPUs (Intel Xeon).", "r²SCAN relaxation of the bulk crystals on their common plane lattice, in our DFT code (4 atoms): 38 s on 16 vCPUs (AMD EPYC).", "search for the stack's forms with the learned potentials PET-MAD-XS and PET-MAD, 4 runs (126 atoms): 1,782 to 3,841 s each on 16 vCPUs (AMD EPYC, Intel Xeon).", "r²SCAN relaxation of the stack, in our DFT code, 12 runs (122 to 126 atoms): 183 to 746 s each on 16 vCPUs (AMD EPYC, Intel Xeon).", "r²SCAN single point of a strained bulk crystal, in our DFT code (4 atoms): 149 s on 16 vCPUs (Intel Xeon).", "r²SCAN single point, in our DFT code, 4 runs (126 atoms): 38 to 59 s each on one H100.", "r²SCAN relaxation of the stack, in our DFT code (126 atoms): 31 s on one H100.", "search for the weakest cut with the learned potentials PET-MAD-XS and PET-MAD, 2 runs (126 atoms): 404 to 490 s each on 16 vCPUs (AMD EPYC).", "r²SCAN relaxation of one of the parted halves, in our DFT code, 12 runs (60 to 66 atoms): 41 to 195 s each on 16 vCPUs (AMD EPYC, Intel Xeon).", "r²SCAN single point, in our DFT code, 2 runs (60 to 66 atoms): 1,156 to 1,475 s each on 16 vCPUs (Intel Xeon).", "PBEsol relaxation of a bulk crystal, in our DFT code (4 atoms): 139 s on 16 vCPUs (Intel Xeon).", "PBEsol single point, in our DFT code, 2 runs (60 to 66 atoms): 522 to 550 s each on 16 vCPUs (Intel Xeon).", "RPBE relaxation of a bulk crystal, in our DFT code (4 atoms): 81 s on 16 vCPUs (Intel Xeon).", "RPBE single point, in our DFT code, 2 runs (60 to 66 atoms): 330 to 337 s each on 16 vCPUs (Intel Xeon).", "PBEsol single point, in our DFT code (126 atoms): 276 s on 32 vCPUs (AMD EPYC).", "RPBE single point, in our DFT code (126 atoms): 1,654 s on 32 vCPUs (AMD EPYC).", "r²SCAN transmission in our DFT code, 6 runs (246 atoms): 121 to 700 s each on one H100.", "PBEsol transmission in our DFT code, 2 runs (246 atoms): 254 to 1,141 s each on one H100.", "LDA transmission in our DFT code, 2 runs (246 atoms): 254 to 1,762 s each on one H100."]}